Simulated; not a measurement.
{"material": "YPb₃ on Si(111)", "family": "metallic compounds on silicon and germanium", "design": {"semiconductor": "Si", "face": "(111)", "contact": "YPb3"}, "name": "YPb₃ on Si(111)", "semiconductor": "Si", "semiconductor_face": "(111)", "contact": "YPb3", "contact_structure": "relaxed from COD 1522335", "contact_space_group": "Pm-3m", "spin": "none, so any magnetic order is left out", "terminating_element": null, "segregated_element": null, "method": "Periodic cells of alternating semiconductor and contact, each with two interfaces and its own orientation of the contact, which takes the strain. The learned potential PET-MAD chose each cell's endings and arrangement. Our DFT code then relaxed all but the semiconductor's middle in r²SCAN (PAW, 480 eV). A barrier joins r²SCAN's Fermi level to the bulk's HSE06 band edges through the electrostatic potential in that middle, with spin–orbit coupling in the valence edge. It and the interface energy are means of the cell's two interfaces. The interface energy is against the bulk semiconductor and the strained contact, whose strain energy is the learned potential's, at the chemical potentials given, which are in the middle of any range that is left free, and against the pure element for any added atoms. That with no reservoir has each cell at the potentials that favour it least, of those that the two crystals allow. A relaxation has settled once its forces are under 0.12 eV/Å and the next step promises under 0.03 eV, or once they are under 0.35 eV/Å and two steps have gained under 0.03 eV.", "check_against_measurements": {"summary": "This method failed its comparison with measurements on such contacts. Against published barriers of 12 compound contacts on Si and Ge, half of them sputtered nitrides and most with one reading, it was 0.30 eV off (root mean square). The difference between two contacts was 0.36 eV off, which is worse than the 0.26 eV of predicting none, and had the right sign in only 7 of 18 pairs that differ by 0.2 eV or more. Three of the nitrides, including the worst miss, had an amorphous layer at the interface, which the calculation lacks, but it fails without them too. SiGe and interface energies are unchecked. So these values are this method's, and aren't known to be a real contact's.", "properties": {}}, "notes": ["every interface is clean and at 0 K; the search lets the outer 3 to 4 Å of each crystal mix, which for a reactive metal can take up most or all of the contact, as that may be only 11 Å thick", "the search is short and can miss the lowest arrangement, and the barriers have no image lowering or band bending", "the k-mesh is shifted to leave out the zone's centre, so states at a band's very edge aren't sampled; a negative barrier means that the Fermi level lies in the band, and its size is rough", "VASP supplied the band edges' small steps from the k-mesh to the true extrema, and the spin–orbit shift"], "caution": "Some of these results are doubtful; see the notes after them.", "electron_barrier_eV": 0.24, "hole_barrier_eV": 0.88, "hse06_band_gap_eV": 1.12, "interface_energy_J_per_m2": 0.13, "interface_energy_with_no_reservoir_J_per_m2": 0.65, "values_are": "means over the cells", "cells_without_a_result": 0, "barrier_standard_error_eV": 0.1, "barrier_standard_error_is": "from these cells' scatter", "chemical_potentials_against_the_elements_eV": {"Si": 0.0, "Y": -0.75, "Pb": -0.25}, "cells": [{"contact_face": "(100)", "contact_strains_percent": [-3.1, -6.8], "area_angstrom2": 64.1, "formula": "Pb25Si80Y15", "electron_barrier_eV": 0.14, "hole_barrier_eV": 0.98, "interface_energy_J_per_m2": 0.05, "rough_electron_barriers_at_the_semiconductors_upper_and_lower_faces_from_the_field_in_its_middle_eV": [0.27, 0.01], "k_mesh": [4, 4, 1], "largest_force_eV_per_angstrom": 0.086, "relaxation_settled": true, "thickest_mixed_layer_angstrom": 0.0, "contact_atoms": 40, "contact_atoms_over_3.6_angstrom_from_the_semiconductors": 30, "structure_from_the_learned_potential": {"lattice_angstrom": [[0.0, 6.662, 0.0], [-9.616, -3.331, 0.0], [-1.035, 2.18, 42.787]], "species": ["Pb", "Pb", "Pb", "Pb", "Pb", "Pb", "Y", "Y", "Y", "Y", "Y", "Si", "Si", "Si", "Si", "Si", "Si", "Si", "Si", "Si", "Si", "Si", "Si", "Si", "Si", "Si", "Si", "Si", "Si", "Si", "Si", "Si", "Si", "Si", "Si", "Si", "Si", "Si", "Si", "Si", "Si", "Si", "Si", "Si", "Si", "Si", "Si", "Si", "Si", "Si", "Si", "Si", "Si", "Si", "Si", "Si", "Si", "Si", "Si", "Si", "Si", "Si", "Si", "Si", "Si", "Si", "Si", "Si", "Si", "Si", "Si", "Si", "Si", "Si", "Si", "Si", "Si", "Si", "Si", "Si", "Si", "Si", "Si", "Si", "Si", "Si", "Si", "Si", "Si", "Si", "Si", "Y", "Y", "Y", "Y", "Pb", "Pb", "Pb", "Pb", "Pb", "Pb", "Pb", "Y", "Y", "Y", "Pb", "Pb", "Pb", "Pb", "Pb", "Pb", "Pb", "Pb", "Pb", "Y", "Y", "Y", "Pb", "Pb", "Pb"], "cartesian_positions_angstrom": [[-4.78, -0.493, -15.937], [-4.876, 2.847, -15.933], [-1.583, -0.566, -15.808], [-8.078, 2.774, -15.795], [-1.605, 2.87, -15.756], [-8.046, -0.458, -15.753], [-3.654, 4.433, -13.545], [-5.965, 1.101, -13.536], [0.002, 4.452, -13.244], [-7.636, -2.225, -13.124], [-1.942, 1.101, -13.124], [-3.951, 2.245, -11.472], [-5.635, -1.079, -11.463], [-9.602, -1.098, -11.34], [-1.957, 5.512, -11.344], [-7.646, 2.186, -11.343], [0.009, 6.64, -10.624], [-1.972, 3.286, -10.607], [-7.616, -0.041, -10.608], [-5.775, 3.387, -10.561], [-3.812, 0.059, -10.55], [-9.611, 3.321, -8.248], [-1.927, 3.32, -8.239], [-7.676, -0.011, -8.239], [-5.772, 3.35, -8.21], [-3.831, 0.02, -8.203], [-9.61, 1.1, -7.48], [-3.839, 4.45, -7.461], [-7.699, -2.222, -7.46], [-5.767, 1.12, -7.461], [-1.905, 1.11, -7.457], [-7.693, -2.221, -5.104], [-3.846, 4.442, -5.104], [-5.77, 1.11, -5.104], [0.0, 4.442, -5.104], [-1.923, 1.11, -5.104], [-5.77, -1.11, -4.318], [-1.923, 5.552, -4.318], [-3.846, 2.221, -4.318], [-7.693, 2.221, -4.318], [0.0, 2.221, -4.318], [-5.77, -1.11, -1.963], [-1.923, 5.552, -1.963], [-3.846, 2.221, -1.963], [-7.693, 2.221, -1.963], [0.0, 2.221, -1.963], [-3.846, 0.0, -1.178], [0.0, 6.662, -1.178], [-1.923, 3.331, -1.178], [-5.77, 3.331, -1.178], [-7.693, 0.0, -1.178], [-3.846, 0.0, 1.178], [0.0, 6.662, 1.178], [-1.923, 3.331, 1.178], [-5.77, 3.331, 1.178], [-7.693, 0.0, 1.178], [-1.923, 1.11, 1.963], [-7.693, -2.221, 1.963], [0.0, 4.442, 1.963], [-3.846, 4.442, 1.963], [-5.77, 1.11, 1.963], [-1.923, 1.11, 4.318], [-7.693, -2.221, 4.318], [0.0, 4.442, 4.318], [-3.846, 4.442, 4.318], [-5.77, 1.11, 4.318], [0.0, 2.221, 5.104], [-5.77, -1.11, 5.104], [-7.693, 2.221, 5.104], [-1.923, 5.552, 5.104], [-3.846, 2.221, 5.104], [-9.622, -1.116, 7.462], [-7.691, 2.225, 7.464], [-5.774, -1.123, 7.464], [-3.858, 2.228, 7.465], [-1.934, 5.547, 7.463], [-3.855, 0.005, 8.229], [-7.697, -0.002, 8.223], [-9.626, 3.323, 8.236], [-1.925, 3.327, 8.244], [-5.776, 3.328, 8.268], [-3.869, 0.022, 10.577], [-7.705, -0.034, 10.564], [-0.029, 0.014, 10.581], [-1.9, 3.341, 10.598], [-5.799, 3.328, 10.625], [-3.828, 4.467, 11.434], [-5.796, 1.085, 11.489], [-1.966, 1.121, 11.511], [-9.584, 1.112, 11.501], [-7.726, -2.234, 11.52], [-0.098, 0.013, 13.501], [-7.645, -0.079, 13.548], [-1.8, 3.338, 13.576], [-3.943, 0.048, 13.614], [-5.156, 3.35, 13.764], [-9.16, -1.557, 16.094], [-9.127, 1.639, 16.123], [-2.697, 5.052, 16.151], [-5.994, -1.597, 16.272], [-2.716, 1.655, 16.208], [-5.999, 1.524, 16.242], [-4.175, -0.004, 18.732], [-1.042, 3.341, 18.622], [-7.444, 3.312, 18.713], [-4.241, 3.328, 18.988], [-1.006, 0.008, 18.964], [-7.432, -0.011, 19.019], [-2.632, 1.671, 21.574], [-9.061, 1.669, 21.593], [-5.845, -1.67, 21.605], [-5.844, 1.662, 21.611], [-2.632, 4.998, 21.57], [-9.059, -1.674, 21.598], [-4.253, -0.005, 24.505], [-1.051, 3.34, 24.535], [-7.461, 3.327, 24.514], [-4.244, 3.332, 24.157], [-1.044, 0.0, 24.105], [-7.468, -0.002, 24.154]]}, "structure_relaxed_in_r2scan": {"lattice_angstrom": [[0.0, 6.662, 0.0], [-9.616, -3.331, 0.0], [-1.05, 2.175, 42.808]], "species": ["Pb", "Pb", "Pb", "Pb", "Pb", "Pb", "Y", "Y", "Y", "Y", "Y", "Si", "Si", "Si", "Si", "Si", "Si", "Si", "Si", "Si", "Si", "Si", "Si", "Si", "Si", "Si", "Si", "Si", "Si", "Si", "Si", "Si", "Si", "Si", "Si", "Si", "Si", "Si", "Si", "Si", "Si", "Si", "Si", "Si", "Si", "Si", "Si", "Si", "Si", "Si", "Si", "Si", "Si", "Si", "Si", "Si", "Si", "Si", "Si", "Si", "Si", "Si", "Si", "Si", "Si", "Si", "Si", "Si", "Si", "Si", "Si", "Si", "Si", "Si", "Si", "Si", "Si", "Si", "Si", "Si", "Si", "Si", "Si", "Si", "Si", "Si", "Si", "Si", "Si", "Si", "Si", "Y", "Y", "Y", "Y", "Pb", "Pb", "Pb", "Pb", "Pb", "Pb", "Pb", "Y", "Y", "Y", "Pb", "Pb", "Pb", "Pb", "Pb", "Pb", "Pb", "Pb", "Pb", "Y", "Y", "Y", "Pb", "Pb", "Pb"], "cartesian_positions_angstrom": [[-4.77, -0.512, -15.92], [-4.838, 2.834, -15.954], [-1.578, -0.534, -15.802], [-8.041, 2.802, -15.776], [-1.6, 2.88, -15.733], [-8.024, -0.439, -15.746], [-3.709, 4.434, -13.479], [-5.92, 1.11, -13.501], [-0.005, 4.522, -13.234], [-7.713, -2.234, -13.099], [-1.919, 1.092, -13.096], [-3.942, 2.233, -11.436], [-5.678, -1.083, -11.434], [-9.614, -1.057, -11.297], [-1.967, 5.505, -11.314], [-7.638, 2.181, -11.322], [0.004, 6.634, -10.679], [-1.984, 3.29, -10.596], [-7.633, -0.036, -10.591], [-5.767, 3.368, -10.573], [-3.842, 0.026, -10.57], [-9.614, 3.328, -8.289], [-1.93, 3.322, -8.235], [-7.685, -0.007, -8.231], [-5.774, 3.35, -8.216], [-3.841, 0.016, -8.213], [-9.616, 1.109, -7.481], [-3.844, 4.448, -7.459], [-7.706, -2.225, -7.461], [-5.77, 1.118, -7.459], [-1.906, 1.104, -7.46], [-7.693, -2.221, -5.104], [-3.846, 4.442, -5.104], [-5.77, 1.11, -5.104], [0.0, 4.442, -5.104], [-1.923, 1.11, -5.104], [-5.77, -1.11, -4.318], [-1.923, 5.552, -4.318], [-3.846, 2.221, -4.318], [-7.693, 2.221, -4.318], [0.0, 2.221, -4.318], [-5.77, -1.11, -1.963], [-1.923, 5.552, -1.963], [-3.846, 2.221, -1.963], [-7.693, 2.221, -1.963], [0.0, 2.221, -1.963], [-3.846, 0.0, -1.178], [0.0, 6.662, -1.178], [-1.923, 3.331, -1.178], [-5.77, 3.331, -1.178], [-7.693, 0.0, -1.178], [-3.846, 0.0, 1.178], [0.0, 6.662, 1.178], [-1.923, 3.331, 1.178], [-5.77, 3.331, 1.178], [-7.693, 0.0, 1.178], [-1.923, 1.11, 1.963], [-7.693, -2.221, 1.963], [0.0, 4.442, 1.963], [-3.846, 4.442, 1.963], [-5.77, 1.11, 1.963], [-1.923, 1.11, 4.318], [-7.693, -2.221, 4.318], [0.0, 4.442, 4.318], [-3.846, 4.442, 4.318], [-5.77, 1.11, 4.318], [0.0, 2.221, 5.104], [-5.77, -1.11, 5.104], [-7.693, 2.221, 5.104], [-1.923, 5.552, 5.104], [-3.846, 2.221, 5.104], [-9.62, -1.108, 7.459], [-7.684, 2.232, 7.463], [-5.77, -1.117, 7.464], [-3.856, 2.236, 7.461], [-1.927, 5.552, 7.463], [-3.848, 0.012, 8.225], [-7.693, 0.002, 8.216], [-9.618, 3.328, 8.23], [-1.925, 3.328, 8.244], [-5.768, 3.331, 8.277], [-3.849, 0.036, 10.566], [-7.699, -0.024, 10.551], [-0.014, 0.011, 10.572], [-1.915, 3.342, 10.596], [-5.785, 3.342, 10.639], [-3.818, 4.492, 11.445], [-5.784, 1.083, 11.459], [-1.941, 1.12, 11.526], [-9.594, 1.102, 11.482], [-7.712, -2.224, 11.502], [-0.065, 0.054, 13.495], [-7.648, -0.051, 13.534], [-1.738, 3.345, 13.613], [-3.923, 0.039, 13.609], [-5.019, 3.215, 13.804], [-9.169, -1.534, 16.085], [-9.109, 1.676, 16.132], [-2.716, 5.051, 16.136], [-6.009, -1.75, 16.259], [-2.741, 1.662, 16.224], [-6.013, 1.446, 16.23], [-4.227, 0.012, 18.718], [-1.085, 3.364, 18.591], [-7.496, 3.261, 18.76], [-4.285, 3.34, 18.968], [-1.047, 0.044, 18.972], [-7.468, -0.044, 19.04], [-2.651, 1.69, 21.575], [-9.078, 1.649, 21.589], [-5.856, -1.67, 21.612], [-5.868, 1.665, 21.599], [-2.644, 5.008, 21.55], [-9.072, -1.685, 21.602], [-4.248, 0.014, 24.498], [-1.042, 3.33, 24.543], [-7.454, 3.325, 24.537], [-4.232, 3.348, 24.152], [-1.04, -0.009, 24.104], [-7.472, -0.0, 24.162]]}}, {"contact_face": "(111)", "contact_strains_percent": [-3.1, -3.1], "area_angstrom2": 38.4, "formula": "Pb13Si48Y7", "electron_barrier_eV": 0.35, "hole_barrier_eV": 0.77, "interface_energy_J_per_m2": 0.22, "k_mesh": [6, 6, 1], "largest_force_eV_per_angstrom": 0.114, "relaxation_settled": true, "thickest_mixed_layer_angstrom": 0.0, "contact_atoms": 20, "contact_atoms_over_3.6_angstrom_from_the_semiconductors": 12, "structure_from_the_learned_potential": {"lattice_angstrom": [[0.0, 6.662, 0.0], [-5.77, -3.331, 0.0], [0.907, -0.75, 39.732]], "species": ["Pb", "Pb", "Pb", "Y", "Y", "Pb", "Pb", "Y", "Si", "Si", "Si", "Si", "Si", "Si", "Si", "Si", "Si", "Si", "Si", "Si", "Si", "Si", "Si", "Si", "Si", "Si", "Si", "Si", "Si", "Si", "Si", "Si", "Si", "Si", "Si", "Si", "Si", "Si", "Si", "Si", "Si", "Si", "Si", "Si", "Si", "Si", "Si", "Si", "Si", "Si", "Si", "Si", "Si", "Si", "Si", "Si", "Y", "Pb", "Pb", "Y", "Y", "Pb", "Pb", "Pb", "Pb", "Y", "Pb", "Pb"], "cartesian_positions_angstrom": [[-0.153, 4.474, -17.088], [-2.934, -0.523, -16.923], [-0.241, 1.144, -16.843], [-3.096, 2.813, -17.181], [-4.816, -0.51, -14.374], [-1.836, 4.56, -14.087], [-4.624, 2.808, -14.086], [-1.822, 1.122, -13.354], [-5.71, -1.074, -11.492], [-3.834, 2.25, -11.412], [-1.898, 5.527, -11.382], [-3.811, 0.016, -10.62], [-5.754, -3.287, -10.611], [-1.873, 3.306, -10.59], [-3.842, 0.008, -8.247], [-5.769, 3.34, -8.245], [-1.92, 3.323, -8.232], [-3.841, 4.446, -7.467], [-5.768, 1.116, -7.466], [-1.919, 1.107, -7.455], [-1.923, 1.11, -5.104], [-3.846, -2.221, -5.104], [0.0, 4.442, -5.104], [0.0, 2.221, -4.318], [-1.923, -1.11, -4.318], [-3.846, 2.221, -4.318], [0.0, 2.221, -1.963], [-1.923, -1.11, -1.963], [-3.846, 2.221, -1.963], [-3.846, 0.0, -1.178], [0.0, 6.662, -1.178], [-1.923, 3.331, -1.178], [-3.846, 0.0, 1.178], [0.0, 6.662, 1.178], [-1.923, 3.331, 1.178], [-1.923, 1.11, 1.963], [-3.846, -2.221, 1.963], [0.0, 4.442, 1.963], [-1.923, 1.11, 4.318], [-3.846, -2.221, 4.318], [0.0, 4.442, 4.318], [0.0, 2.221, 5.104], [-1.923, -1.11, 5.104], [-3.846, 2.221, 5.104], [-1.926, 5.546, 7.453], [-3.854, 2.214, 7.465], [-5.777, -1.115, 7.466], [-3.847, -0.011, 8.232], [-0.011, 6.654, 8.241], [-1.933, 3.332, 8.24], [-3.815, 0.02, 10.592], [-0.046, 0.025, 10.604], [-1.932, 3.359, 10.611], [-5.753, 1.111, 11.379], [-3.88, -2.213, 11.402], [-1.937, 1.17, 11.48], [-1.915, -1.012, 13.357], [-4.779, -2.606, 14.076], [-4.908, 0.673, 14.082], [-2.006, 2.24, 14.361], [-4.036, -1.317, 17.185], [-1.072, 3.802, 16.96], [-1.168, 0.316, 16.809], [-4.013, 2.066, 17.066], [-0.179, 2.072, 19.875], [-0.189, 5.439, 19.863], [-3.055, 0.387, 19.841], [-3.048, 3.727, 19.88]]}, "structure_relaxed_in_r2scan": {"lattice_angstrom": [[0.0, 6.662, 0.0], [-5.77, -3.331, 0.0], [0.936, -0.901, 39.861]], "species": ["Pb", "Pb", "Pb", "Y", "Y", "Pb", "Pb", "Y", "Si", "Si", "Si", "Si", "Si", "Si", "Si", "Si", "Si", "Si", "Si", "Si", "Si", "Si", "Si", "Si", "Si", "Si", "Si", "Si", "Si", "Si", "Si", "Si", "Si", "Si", "Si", "Si", "Si", "Si", "Si", "Si", "Si", "Si", "Si", "Si", "Si", "Si", "Si", "Si", "Si", "Si", "Si", "Si", "Si", "Si", "Si", "Si", "Y", "Pb", "Pb", "Y", "Y", "Pb", "Pb", "Pb", "Pb", "Y", "Pb", "Pb"], "cartesian_positions_angstrom": [[-0.204, 4.527, -17.155], [-2.98, -0.489, -16.998], [-0.285, 1.155, -16.899], [-3.119, 2.829, -17.176], [-4.879, -0.53, -14.478], [-1.845, 4.606, -14.059], [-4.636, 2.791, -14.118], [-1.825, 1.105, -13.335], [-5.683, -1.087, -11.52], [-3.824, 2.225, -11.399], [-1.89, 5.503, -11.346], [-3.802, -0.004, -10.592], [-5.729, -3.302, -10.606], [-1.85, 3.284, -10.589], [-3.842, -0.004, -8.231], [-5.767, 3.334, -8.242], [-1.913, 3.313, -8.233], [-3.834, 4.432, -7.462], [-5.762, 1.108, -7.46], [-1.915, 1.099, -7.451], [-1.923, 1.11, -5.104], [-3.846, -2.221, -5.104], [0.0, 4.442, -5.104], [0.0, 2.221, -4.318], [-1.923, -1.11, -4.318], [-3.846, 2.221, -4.318], [0.0, 2.221, -1.963], [-1.923, -1.11, -1.963], [-3.846, 2.221, -1.963], [-3.846, 0.0, -1.178], [0.0, 6.662, -1.178], [-1.923, 3.331, -1.178], [-3.846, 0.0, 1.178], [0.0, 6.662, 1.178], [-1.923, 3.331, 1.178], [-1.923, 1.11, 1.963], [-3.846, -2.221, 1.963], [0.0, 4.442, 1.963], [-1.923, 1.11, 4.318], [-3.846, -2.221, 4.318], [0.0, 4.442, 4.318], [0.0, 2.221, 5.104], [-1.923, -1.11, 5.104], [-3.846, 2.221, 5.104], [-1.929, 5.543, 7.45], [-3.857, 2.214, 7.458], [-5.771, -1.116, 7.459], [-3.838, -0.01, 8.238], [-0.012, 6.652, 8.233], [-1.928, 3.32, 8.22], [-3.813, 0.027, 10.599], [-0.042, 0.029, 10.588], [-1.932, 3.36, 10.573], [-5.756, 1.104, 11.352], [-3.873, -2.227, 11.381], [-1.919, 1.19, 11.494], [-1.907, -1.016, 13.296], [-4.723, -2.602, 14.094], [-4.906, 0.659, 14.102], [-1.992, 2.187, 14.434], [-4.002, -1.295, 17.185], [-1.061, 3.762, 17.08], [-1.162, 0.282, 16.837], [-4.004, 2.089, 17.131], [-0.258, 2.164, 19.884], [-0.174, 5.581, 19.936], [-3.124, 0.408, 19.905], [-3.038, 3.771, 19.972]]}}], "notes_on_the_results": {"notes": ["at electron barriers under 0.11 eV the Fermi level is inside r²SCAN's own conduction band, whose electrons may hold the barrier up", "the search could add or remove atoms at the chemical potentials given, as if from a reservoir, and the interface energy includes what that gained; had the two crystals been their only source, with pure elements left over, the same cells would give 0.65 J/m², or less if those elements reacted in turn"]}, "run_times": ["structure search with the learned potential PET-MAD, 2 runs (68 to 120 atoms): 452 to 603 s each on 16 vCPUs (AMD EPYC).", "r²SCAN relaxation in our DFT code, 2 runs (68 to 120 atoms): 33 to 54 s each on 16 vCPUs (AMD EPYC).", "r²SCAN single point in our DFT code (120 atoms): 345 s on 16 vCPUs (AMD EPYC).", "r²SCAN single point in our DFT code (68 atoms): 85 s on 16 vCPUs (Intel Xeon)."]}